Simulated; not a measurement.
{"formula": "BaRu2As2", "space_group": "I4/mmm", "property": "dilute substitutional solute", "of": {"solute": "Al"}, "method": {"name": "r²SCAN supercell, relaxed in a fixed cell and corrected for its strain", "program": "dft", "known_error": "In pure non-magnetic metals, plain r²SCAN missed 22 measured heats of solution by 0.13 eV on average and up to 0.5, 32 changes of volume by 0.6 Å³ and up to 3.8, with transition metals' the worst, and 18 bindings with a vacancy by 0.07 eV and up to 0.2, and all three heats at saturation were 0.3 to 0.7 eV too high; no compound was checked."}, "notes": ["One atom of Al took the place of one of As or Ba or Ru in a supercell of 50 atoms that repeats every 9.3 Å, and the atoms were relaxed in the fixed cell. Each of three unlike sites was calculated."], "caution": "Some of these results are doubtful; see the notes after them.", "values": {"replaces": "As", "heat_of_solution_from_its_element_eV": 0.04, "chemical_potential_of_the_replaced_atom_for_that_heat_from_its_element_eV": -1.35, "heat_of_solution_at_saturation_eV": 1.46, "change_of_volume_Å3_per_solute_atom": 2.7}, "structure": {"cell": {"a": 4.163, "c": 12.396}, "sites": [["Ba", "2a", 0, 0, 0], ["Ru", "4d", 0, 0.5, 0.25], ["As", "4e", 0, 0, 0.349]], "relaxed_in": "r²SCAN", "starting_structure": "a calculated one from the Materials Project"}, "ground_state": {"method": "r²SCAN", "program": "dft", "energy_above_hull_meV_per_atom": 0, "magnetic_order": "none"}, "notes_on_the_results": {"notes": ["Its heat of solution on As is 0.04 eV, counted from fcc Al (space group Fm-3m). That is for the growth of the host that favours the solute most, with a chemical potential, counted from the element at 0 K, of −1.35 eV for As, in equilibrium with elemental Ru and solid Ba₅As₄ (structure by analogy). The heat would be 0.73 eV on Ba and 0.75 eV on Ru, in the growth that favours each. So those differences needn't be site preferences. The Al prefers the site of As to that of Ru by 1.19 eV where the host is grown poorest in As, the site of As to that of Ba by 0.02 eV where it is poorest in Ba, and the site of Ru to that of As by 0.21 eV where it is poorest in Ru. At saturation the heat on As is 1.46 eV, with chemical potentials, counted from the elements at 0 K, of −1.42 eV for Al and −1.35 eV for As, in equilibrium with elemental Ru, solid RuAl from the Materials Project and solid Ba₅As₄ (structure by analogy). That heat depends on how stable solid Ba₅As₄ really is, for which only a predicted structure was used. The higher the heat at saturation, the less dissolves.", "With the Al on As, relaxing moves the nearest atoms: 4 Ru by 0.05 Å outwards. The Al ends 0.11 Å off the site, and as nearest neighbours has 4 Ru at 2.41 Å. By the cell's stress and the host's bulk modulus, each atom of Al would swell the crystal by 2.7 Å³, or 12% of a mean atom's volume. This state has no moments, and no run started with one on the solute.", "On Ba the Al would change the volume by −0.1 Å³, ends 1.69 Å off the site, and has 4 Ru at 2.48 Å and 1 As at 2.66 Å. On Ru it would change the volume by +0.2 Å³, and has 4 As at 2.51 Å and 4 Ru at 2.88 to 2.93 Å.", "No site between the atoms was calculated. Each cell was relaxed again after the Al had been pushed 0.3 Å off its place, so that no symmetry could hold it. That lowered the cell's energy by 1.12 eV for the lone Al on Ba, and the results above are for that form. A lower form may still have been missed. Zero-point motion and the entropy of vibrations are left out."]}, "run_times": {"this_property": ["Choice of a supercell: 4 s on 16 vCPUs (AMD EPYC).", "r²SCAN single point, 11 runs: from 41 s (5 atoms, 1,750 k-points) to 6.7 min (50 atoms, 175 k-points) on 16 vCPUs (AMD EPYC), summing to 27 min.", "r²SCAN relaxation in a fixed cell, 10 runs (50 atoms, 18 k-points): from 36 s (4 steps) to 3.1 min (13 steps) on 16 vCPUs (AMD EPYC), summing to 12 min.", "Together these used 11 vCPU-hours.", "Its runs, timed or not, include those on the perfect crystal, but not any shared ones behind its elements' energies and its competing phases."]}}